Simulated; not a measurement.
{"material": "amorphous Ti₀.₆Si₀.₄O₁.₄₅N₀.₃₆ on InP", "family": "amorphous insulators on silicon, germanium and other cubic channels", "design": {"channel": "InP", "host": "Ti", "guest": "Si", "share": 0.4, "nitrogen": 0.2}, "what": "one periodic stack of amorphous Ti₀.₆Si₀.₄O₁.₄₅N₀.₃₆ and InP(001), with two interfaces", "formula": "In48Ti33N22O89P40Si22", "method": "A stack is periodic, with two abrupt interfaces on InP(001), and has no native oxide, interlayer, hydrogen or fixed charge. Both of the channel's faces end in In. The insulator has just enough extra anions to take the electrons of the faces' cut bonds. The insulator was melted and quenched between the faces by the learned potential PET-MAD, with every mass set to 25 u, under restraints that keep the channel whole, its back bonds free of anions, the anions apart and the film unpolarised. Then r²SCAN relaxed it for up to about eight steps at one k-point, with the channel's inner planes held, and lined up the two sides by the potentials at their atoms. The insulator's edges are medians over 6 cells of the glass alone, which PET-MAD quenched and r²SCAN relaxed. They are from PBE0 with 1/ε∞ of exact exchange, in one snapshot of PET-MAD's zero-point and 300 K vibrations. The channel's edges are HSE06's at r²SCAN's lattice, with the valence edge raised as spin–orbit coupling raises r²SCAN's. The code is our DFT code, but for the channel's lattice and spin–orbit shift and the glass's ε∞, which are VASP's.", "check_against_measurements": {"summary": "This method failed its check, against internal photoemission from one group on 12 channels and photoemission from seven groups on silicon. Between channels, a change in the insulator's conduction edge over the channel's valence edge was 0.68 eV off (root mean square), where 0.5 was allowed and predicting no change gives 0.70. A change of insulator was 0.69 eV off for electrons, against 0.64, and 0.87 for holes, against 0.92. Without silica, both were about twice as far off as predicting no change. Against internal photoemission, the conduction edges of insulators other than silica lay 0.5 eV too low on silicon, on average, and 0.5 eV too high on germanium. Barriers for holes were 0.7 eV too high on average, and Al₂O₃'s and HfO₂'s on silicon 0.9 to 2.3 eV too high. Nine of the alloy channels weren't compared, SiGe among them. The channel's gap, which the barrier for electrons subtracts, is unchecked, as are the density, the permittivity and the bonds.", "properties": {}}, "caveats": ["The potential feels no long-range field, and it sets where the ions near the interface end up, and so the interface's dipole. Melting eight pairs again in r²SCAN moved their mean barriers by up to 0.7 eV, and the standard errors leave that out.", "A stack has a gap if r²SCAN gives it over 0.3 eV at its one k-point. The others are averaged in, and the mean is unsound if they are the majority.", "By our own rule, a cell is partly crystallised if its cations' strongest Bragg peak is over half a perfect crystal's. Glassy ones have 0.15 to 0.4 of it, and some lie between.", "The hybrid's gaps of these glasses can miss those of real films by about 2 eV either way. Silica's is 9.9 eV against a measured 8.9 (Afanas'ev and Stesmans, 2000)."], "this_stack": {"electron_barrier_ev": 2.662, "hole_barrier_ev": 0.729, "r2scan_gap_at_one_k_point_ev": 0.615}, "mean_of_all_stacks": {"electron_barrier_ev": 1.77, "hole_barrier_ev": 1.621, "percent_with_a_gap": 100.0}, "partly_crystallised": false, "strongest_bragg_peak_of_the_cations": 0.143, "mean_atom_of_the_channel_faces": {"bonds_to_insulator_anions": 2.125, "bonds_to_insulator_cations": 0.562, "bonds_along_the_face": 0.0, "share_with_under_four_bonds": 0.125}, "largest_force_left_ev_angstrom": 0.082, "quench_ps": 13.8, "structure_from_learned_potential": {"lattice_angstrom": [[11.81, 0.0, 0.0], [0.0, 11.81, 0.0], [0.0, 0.0, 33.206]], "sites_fractional": [["In", 0.0088, 0.991, 0.4424], ["In", 0.2881, 0.2565, 0.4446], ["In", 0.9852, 0.4785, 0.4389], ["In", 0.2388, 0.696, 0.4399], ["In", 0.5217, 0.0233, 0.4401], ["In", 0.7308, 0.2484, 0.4497], ["In", 0.4902, 0.4676, 0.4447], ["In", 0.7721, 0.7974, 0.4481], ["P", 0.135, 0.3673, 0.4006], ["P", 0.3753, 0.1181, 0.3975], ["P", 0.1346, 0.8554, 0.4021], ["P", 0.389, 0.6098, 0.3982], ["P", 0.6254, 0.3659, 0.397], ["P", 0.8758, 0.1262, 0.4041], ["P", 0.6311, 0.8792, 0.3991], ["P", 0.866, 0.6273, 0.4047], ["In", 0.9983, 0.2473, 0.3567], ["In", 0.246, 0.9913, 0.3555], ["In", 0.9959, 0.7436, 0.3566], ["In", 0.2485, 0.4978, 0.3542], ["In", 0.4994, 0.2481, 0.3534], ["In", 0.7574, 0.0069, 0.3555], ["In", 0.5029, 0.7509, 0.3556], ["In", 0.7482, 0.4993, 0.3563], ["P", 0.125, 0.125, 0.3112], ["P", 0.375, 0.375, 0.3112], ["P", 0.125, 0.625, 0.3112], ["P", 0.375, 0.875, 0.3112], ["P", 0.625, 0.125, 0.3112], ["P", 0.875, 0.375, 0.3112], ["P", 0.625, 0.625, 0.3112], ["P", 0.875, 0.875, 0.3112], ["In", 0.0, 0.0, 0.2667], ["In", 0.25, 0.25, 0.2667], ["In", 0.0, 0.5, 0.2667], ["In", 0.25, 0.75, 0.2667], ["In", 0.5, 0.0, 0.2667], ["In", 0.75, 0.25, 0.2667], ["In", 0.5, 0.5, 0.2667], ["In", 0.75, 0.75, 0.2667], ["P", 0.125, 0.375, 0.2223], ["P", 0.375, 0.125, 0.2223], ["P", 0.125, 0.875, 0.2223], ["P", 0.375, 0.625, 0.2223], ["P", 0.625, 0.375, 0.2223], ["P", 0.875, 0.125, 0.2223], ["P", 0.625, 0.875, 0.2223], ["P", 0.875, 0.625, 0.2223], ["In", 0.0, 0.25, 0.1778], ["In", 0.25, 0.0, 0.1778], ["In", 0.0, 0.75, 0.1778], ["In", 0.25, 0.5, 0.1778], ["In", 0.5, 0.25, 0.1778], ["In", 0.75, 0.0, 0.1778], ["In", 0.5, 0.75, 0.1778], ["In", 0.75, 0.5, 0.1778], ["P", 0.125, 0.125, 0.1334], ["P", 0.375, 0.375, 0.1334], ["P", 0.125, 0.625, 0.1334], ["P", 0.375, 0.875, 0.1334], ["P", 0.625, 0.125, 0.1334], ["P", 0.875, 0.375, 0.1334], ["P", 0.625, 0.625, 0.1334], ["P", 0.875, 0.875, 0.1334], ["In", 0.9872, 0.0146, 0.0893], ["In", 0.2412, 0.2591, 0.0881], ["In", 0.0053, 0.4979, 0.0886], ["In", 0.2588, 0.7433, 0.0873], ["In", 0.4944, 0.0018, 0.0896], ["In", 0.749, 0.2516, 0.0893], ["In", 0.4961, 0.5063, 0.0873], ["In", 0.7437, 0.7573, 0.0894], ["P", 0.1246, 0.3809, 0.0394], ["P", 0.3755, 0.1364, 0.0457], ["P", 0.122, 0.8824, 0.0517], ["P", 0.3898, 0.6357, 0.0369], ["P", 0.629, 0.3824, 0.0479], ["P", 0.8752, 0.1414, 0.0417], ["P", 0.6175, 0.8801, 0.0439], ["P", 0.873, 0.6269, 0.0497], ["In", 0.9524, 0.3115, 0.9918], ["In", 0.2474, 0.0039, 0.0107], ["In", 0.9869, 0.7654, 0.0115], ["In", 0.2584, 0.5065, 0.9954], ["In", 0.5069, 0.263, 0.0023], ["In", 0.7209, 0.0329, 0.0029], ["In", 0.5744, 0.7205, 0.9927], ["In", 0.775, 0.4873, 0.002], ["O", 0.3979, 0.9964, 0.6194], ["O", 0.1055, 0.6733, 0.6915], ["O", 0.044, 0.439, 0.5006], ["O", 0.2851, 0.0004, 0.7045], ["O", 0.8878, 0.6073, 0.844], ["Ti", 0.8787, 0.9576, 0.722], ["N", 0.7854, 0.4938, 0.7743], ["O", 0.8777, 0.3317, 0.6562], ["O", 0.752, 0.0541, 0.7473], ["N", 0.044, 0.6075, 0.9058], ["O", 0.9451, 0.7721, 0.5521], ["N", 0.156, 0.3482, 0.869], ["O", 0.9229, 0.56, 0.579], ["Ti", 0.8781, 0.8871, 0.5248], ["Si", 0.0805, 0.6895, 0.7389], ["O", 0.3275, 0.391, 0.7939], ["O", 0.1309, 0.0834, 0.7601], ["O", 0.4114, 0.4156, 0.6025], ["O", 0.5526, 0.381, 0.7929], ["Ti", 0.2781, 0.4762, 0.6198], ["O", 0.9803, 0.1749, 0.8774], ["Si", 0.5499, 0.2121, 0.6613], ["N", 0.3099, 0.7194, 0.8407], ["O", 0.6964, 0.175, 0.891], ["Ti", 0.6928, 0.3621, 0.7689], ["Si", 0.8965, 0.6936, 0.5877], ["O", 0.7882, 0.032, 0.6763], ["N", 0.6106, 0.1361, 0.4824], ["O", 0.1029, 0.8546, 0.8323], ["Ti", 0.8228, 0.1114, 0.7899], ["Ti", 0.5855, 0.0326, 0.7324], ["Ti", 0.3343, 0.7205, 0.6329], ["O", 0.2124, 0.3668, 0.6537], ["Ti", 0.0153, 0.3708, 0.6764], ["O", 0.8658, 0.3632, 0.4681], ["N", 0.0026, 0.9804, 0.6854], ["Ti", 0.103, 0.232, 0.9062], ["O", 0.4289, 0.8572, 0.9303], ["O", 0.721, 0.8926, 0.5103], ["O", 0.2517, 0.9773, 0.9524], ["N", 0.2051, 0.6239, 0.6202], ["Ti", 0.6744, 0.9707, 0.6421], ["O", 0.3834, 0.5629, 0.7407], ["Ti", 0.5248, 0.2522, 0.5127], ["O", 0.4925, 0.9203, 0.491], ["Ti", 0.3044, 0.0451, 0.7613], ["Ti", 0.3943, 0.9315, 0.6717], ["N", 0.8119, 0.9939, 0.9144], ["Si", 0.4453, 0.4152, 0.8195], ["N", 0.7947, 0.5619, 0.6904], ["O", 0.0341, 0.5017, 0.649], ["O", 0.226, 0.5712, 0.4819], ["Si", 0.8732, 0.5299, 0.7346], ["O", 0.3913, 0.5681, 0.6548], ["Si", 0.9019, 0.6103, 0.8927], ["N", 0.4037, 0.3471, 0.4834], ["O", 0.4858, 0.0993, 0.5488], ["O", 0.1871, 0.6528, 0.7668], ["O", 0.6458, 0.833, 0.9423], ["O", 0.0151, 0.1537, 0.9528], ["O", 0.8152, 0.2531, 0.9452], ["O", 0.2187, 0.7664, 0.9257], ["O", 0.2418, 0.8573, 0.6429], ["Si", 0.5525, 0.8615, 0.9072], ["O", 0.4499, 0.7523, 0.774], ["O", 0.759, 0.7066, 0.5856], ["O", 0.7642, 0.0357, 0.8351], ["Ti", 0.4462, 0.6541, 0.8656], ["O", 0.9383, 0.1968, 0.7646], ["Ti", 0.1331, 0.468, 0.9064], ["Ti", 0.7318, 0.715, 0.6895], ["Ti", 0.4515, 0.635, 0.7004], ["O", 0.5896, 0.9793, 0.8862], ["N", 0.6658, 0.591, 0.9679], ["Ti", 0.147, 0.9746, 0.6575], ["Si", 0.0305, 0.0663, 0.5751], ["N", 0.6051, 0.3665, 0.9292], ["O", 0.1954, 0.119, 0.6458], ["N", 0.4839, 0.5629, 0.9106], ["O", 0.2268, 0.4535, 0.5624], ["Si", 0.6399, 0.5031, 0.5114], ["O", 0.1224, 0.6443, 0.983], ["Ti", 0.7513, 0.591, 0.819], ["Ti", 0.0873, 0.9303, 0.7839], ["O", 0.9881, 0.2168, 0.5061], ["O", 0.0025, 0.8019, 0.9495], ["O", 0.7119, 0.3591, 0.7146], ["Ti", 0.5923, 0.9829, 0.5225], ["Ti", 0.823, 0.8487, 0.9383], ["Si", 0.505, 0.0442, 0.5944], ["O", 0.8287, 0.5085, 0.9139], ["O", 0.9345, 0.9793, 0.7763], ["O", 0.9748, 0.7123, 0.6283], ["O", 0.8796, 0.3581, 0.5516], ["O", 0.9596, 0.6306, 0.7498], ["O", 0.6178, 0.8937, 0.7594], ["Si", 0.9424, 0.3446, 0.5089], ["O", 0.9525, 0.145, 0.604], ["Si", 0.6757, 0.2404, 0.9347], ["Ti", 0.5609, 0.4098, 0.5934], ["O", 0.8158, 0.9437, 0.6093], ["Ti", 0.214, 0.4398, 0.5115], ["N", 0.5465, 0.962, 0.6842], ["O", 0.6019, 0.6872, 0.7231], ["Si", 0.0647, 0.2036, 0.7494], ["Ti", 0.6124, 0.771, 0.5964], ["Ti", 0.2642, 0.2276, 0.6745], ["Ti", 0.6654, 0.5165, 0.917], ["Si", 0.2928, 0.8828, 0.9214], ["O", 0.4558, 0.0539, 0.7616], ["Si", 0.2672, 0.2833, 0.7736], ["O", 0.8243, 0.8157, 0.7138], ["O", 0.585, 0.1787, 0.7064], ["O", 0.2638, 0.4968, 0.9308], ["O", 0.743, 0.2434, 0.7966], ["N", 0.5921, 0.9285, 0.5811], ["O", 0.5451, 0.7704, 0.8711], ["Ti", 0.336, 0.6519, 0.785], ["Ti", 0.8957, 0.1347, 0.9198], ["Si", 0.822, 0.476, 0.5673], ["N", 0.5959, 0.1137, 0.6262], ["Ti", 0.7505, 0.4126, 0.6656], ["O", 0.1395, 0.122, 0.5529], ["Ti", 0.4427, 0.4169, 0.921], ["O", 0.9566, 0.0132, 0.5382], ["Ti", 0.2879, 0.2627, 0.8572], ["O", 0.2819, 0.9249, 0.8753], ["O", 0.0605, 0.9678, 0.6082], ["O", 0.394, 0.374, 0.9743], ["Si", 0.0788, 0.6319, 0.6456], ["N", 0.4172, 0.3544, 0.8658], ["O", 0.602, 0.3398, 0.6477], ["N", 0.6187, 0.1544, 0.9708], ["O", 0.4597, 0.7277, 0.5995], ["N", 0.3968, 0.7702, 0.6838], ["O", 0.2444, 0.1709, 0.8979], ["O", 0.1994, 0.2754, 0.5002], ["O", 0.1387, 0.0832, 0.4703], ["O", 0.6344, 0.3682, 0.495], ["O", 0.6697, 0.7083, 0.7978], ["O", 0.1326, 0.3042, 0.7736], ["N", 0.659, 0.7943, 0.6484], ["Si", 0.0995, 0.705, 0.939], ["O", 0.4408, 0.5547, 0.8208], ["O", 0.8331, 0.8744, 0.992], ["O", 0.5987, 0.5804, 0.4745], ["Si", 0.2442, 0.8492, 0.8361], ["O", 0.5636, 0.5165, 0.5517], ["O", 0.0844, 0.2386, 0.7017], ["Si", 0.7108, 0.0409, 0.8792], ["O", 0.2959, 0.1815, 0.8065], ["O", 0.9633, 0.4281, 0.7227], ["Ti", 0.9098, 0.0272, 0.6386], ["O", 0.0684, 0.8253, 0.7458], ["O", 0.4103, 0.2235, 0.6583], ["N", 0.9218, 0.8614, 0.4721], ["O", 0.7313, 0.4553, 0.6038], ["O", 0.3056, 0.2318, 0.731], ["Si", 0.5854, 0.7662, 0.7658], ["O", 0.5749, 0.2896, 0.563], ["O", 0.0681, 0.3625, 0.9403], ["O", 0.8364, 0.7273, 0.9055], ["N", 0.2633, 0.9247, 0.792], ["O", 0.7683, 0.5288, 0.5258], ["Si", 0.1167, 0.1673, 0.5075], ["O", 0.663, 0.5427, 0.8589]]}, "structure_after_r2scan": {"lattice_angstrom": [[11.81, 0.0, 0.0], [0.0, 11.81, 0.0], [0.0, 0.0, 33.206]], "sites_fractional": [["In", 0.0159, 0.0023, 0.4455], ["In", 0.2705, 0.2511, 0.4462], ["In", 0.9719, 0.4795, 0.4383], ["In", 0.2381, 0.7034, 0.4426], ["In", 0.5184, 0.0234, 0.4402], ["In", 0.7242, 0.2411, 0.4496], ["In", 0.4843, 0.4511, 0.4427], ["In", 0.7725, 0.8076, 0.4498], ["P", 0.1281, 0.3708, 0.4019], ["P", 0.3705, 0.118, 0.3978], ["P", 0.1353, 0.8618, 0.4036], ["P", 0.3834, 0.6078, 0.4002], ["P", 0.627, 0.3608, 0.3957], ["P", 0.8771, 0.1265, 0.4048], ["P", 0.6302, 0.8798, 0.3992], ["P", 0.8609, 0.6331, 0.405], ["In", 0.9976, 0.2471, 0.357], ["In", 0.2468, 0.9911, 0.3553], ["In", 0.9969, 0.7459, 0.3578], ["In", 0.2466, 0.4976, 0.355], ["In", 0.496, 0.2443, 0.3538], ["In", 0.7576, 0.0062, 0.3561], ["In", 0.501, 0.748, 0.3569], ["In", 0.7479, 0.5, 0.3566], ["P", 0.125, 0.125, 0.3112], ["P", 0.375, 0.375, 0.3112], ["P", 0.125, 0.625, 0.3112], ["P", 0.375, 0.875, 0.3112], ["P", 0.625, 0.125, 0.3112], ["P", 0.875, 0.375, 0.3112], ["P", 0.625, 0.625, 0.3112], ["P", 0.875, 0.875, 0.3112], ["In", 0.0, 0.0, 0.2667], ["In", 0.25, 0.25, 0.2667], ["In", 0.0, 0.5, 0.2667], ["In", 0.25, 0.75, 0.2667], ["In", 0.5, 0.0, 0.2667], ["In", 0.75, 0.25, 0.2667], ["In", 0.5, 0.5, 0.2667], ["In", 0.75, 0.75, 0.2667], ["P", 0.125, 0.375, 0.2223], ["P", 0.375, 0.125, 0.2223], ["P", 0.125, 0.875, 0.2223], ["P", 0.375, 0.625, 0.2223], ["P", 0.625, 0.375, 0.2223], ["P", 0.875, 0.125, 0.2223], ["P", 0.625, 0.875, 0.2223], ["P", 0.875, 0.625, 0.2223], ["In", 0.0, 0.25, 0.1778], ["In", 0.25, 0.0, 0.1778], ["In", 0.0, 0.75, 0.1778], ["In", 0.25, 0.5, 0.1778], ["In", 0.5, 0.25, 0.1778], ["In", 0.75, 0.0, 0.1778], ["In", 0.5, 0.75, 0.1778], ["In", 0.75, 0.5, 0.1778], ["P", 0.125, 0.125, 0.1334], ["P", 0.375, 0.375, 0.1334], ["P", 0.125, 0.625, 0.1334], ["P", 0.375, 0.875, 0.1334], ["P", 0.625, 0.125, 0.1334], ["P", 0.875, 0.375, 0.1334], ["P", 0.625, 0.625, 0.1334], ["P", 0.875, 0.875, 0.1334], ["In", 0.9884, 0.0134, 0.0897], ["In", 0.2406, 0.259, 0.0881], ["In", 0.0023, 0.499, 0.0887], ["In", 0.2571, 0.7449, 0.0873], ["In", 0.4932, 0.0035, 0.0893], ["In", 0.7501, 0.2515, 0.0893], ["In", 0.4909, 0.5112, 0.0876], ["In", 0.7421, 0.759, 0.0882], ["P", 0.1266, 0.3874, 0.039], ["P", 0.3724, 0.1365, 0.045], ["P", 0.118, 0.8796, 0.051], ["P", 0.3875, 0.6415, 0.0362], ["P", 0.6174, 0.3758, 0.0488], ["P", 0.8733, 0.1382, 0.0415], ["P", 0.6158, 0.886, 0.0427], ["P", 0.8704, 0.6237, 0.0474], ["In", 0.983, 0.2801, 0.9939], ["In", 0.2429, 0.0025, 0.0108], ["In", 0.9825, 0.7672, 0.009], ["In", 0.2583, 0.5148, 0.993], ["In", 0.4973, 0.2606, 0.9991], ["In", 0.7198, 0.0329, 0.9991], ["In", 0.5567, 0.7439, 0.9874], ["In", 0.7213, 0.5169, 0.0076], ["O", 0.3951, 0.0019, 0.6177], ["O", 0.0934, 0.6925, 0.6927], ["O", 0.0082, 0.4588, 0.5032], ["O", 0.2752, 0.0137, 0.704], ["O", 0.8857, 0.613, 0.8416], ["Ti", 0.8723, 0.9642, 0.7213], ["N", 0.7745, 0.5003, 0.7725], ["O", 0.8757, 0.3469, 0.6527], ["O", 0.7437, 0.0662, 0.7464], ["N", 0.0448, 0.6153, 0.9035], ["O", 0.9428, 0.7707, 0.5508], ["N", 0.1568, 0.3565, 0.8687], ["O", 0.9103, 0.5614, 0.5796], ["Ti", 0.8819, 0.8921, 0.5256], ["Si", 0.0661, 0.7023, 0.7402], ["O", 0.3192, 0.3976, 0.7967], ["O", 0.1224, 0.0931, 0.7611], ["O", 0.3865, 0.4433, 0.6027], ["O", 0.5427, 0.3939, 0.7891], ["Ti", 0.2545, 0.4919, 0.6232], ["O", 0.9797, 0.185, 0.8774], ["Si", 0.541, 0.2199, 0.6599], ["N", 0.3088, 0.7326, 0.8414], ["O", 0.7213, 0.1913, 0.8955], ["Ti", 0.6835, 0.3673, 0.7661], ["Si", 0.8892, 0.6968, 0.5873], ["O", 0.7823, 0.0387, 0.6754], ["N", 0.6176, 0.1247, 0.4825], ["O", 0.0991, 0.8692, 0.8348], ["Ti", 0.8147, 0.1234, 0.7889], ["Ti", 0.5786, 0.0434, 0.7322], ["Ti", 0.3315, 0.732, 0.6343], ["O", 0.2012, 0.372, 0.6564], ["Ti", 0.0114, 0.3794, 0.676], ["O", 0.851, 0.363, 0.4668], ["N", 0.9939, 0.9852, 0.6847], ["Ti", 0.1074, 0.2376, 0.9049], ["O", 0.4316, 0.8678, 0.9305], ["O", 0.7241, 0.8898, 0.5098], ["O", 0.2541, 0.9866, 0.9521], ["N", 0.1971, 0.6442, 0.6221], ["Ti", 0.6668, 0.9781, 0.6423], ["O", 0.3625, 0.5694, 0.7426], ["Ti", 0.5218, 0.2437, 0.5125], ["O", 0.4936, 0.9144, 0.49], ["Ti", 0.2963, 0.0534, 0.7605], ["Ti", 0.3888, 0.9464, 0.6717], ["N", 0.8153, 0.005, 0.9148], ["Si", 0.4419, 0.4281, 0.8185], ["N", 0.7869, 0.5678, 0.6885], ["O", 0.0391, 0.5134, 0.6499], ["O", 0.2051, 0.5831, 0.4848], ["Si", 0.8641, 0.5361, 0.7331], ["O", 0.3807, 0.5843, 0.659], ["Si", 0.9032, 0.6216, 0.8899], ["N", 0.4176, 0.309, 0.476], ["O", 0.4857, 0.0978, 0.5462], ["O", 0.1722, 0.6673, 0.7687], ["O", 0.6478, 0.8526, 0.9406], ["O", 0.0224, 0.1504, 0.9514], ["O", 0.8279, 0.2719, 0.952], ["O", 0.2208, 0.7753, 0.9258], ["O", 0.2389, 0.8702, 0.6431], ["Si", 0.5536, 0.8801, 0.9056], ["O", 0.4431, 0.7557, 0.7703], ["O", 0.753, 0.7125, 0.5844], ["O", 0.7604, 0.0502, 0.8358], ["Ti", 0.4461, 0.6706, 0.8634], ["O", 0.9297, 0.2107, 0.7652], ["Ti", 0.1326, 0.4731, 0.9064], ["Ti", 0.7264, 0.722, 0.6883], ["Ti", 0.4378, 0.6505, 0.7045], ["O", 0.5887, 0.0036, 0.8878], ["N", 0.6613, 0.621, 0.9641], ["Ti", 0.1414, 0.9834, 0.6579], ["Si", 0.0299, 0.0759, 0.575], ["N", 0.6148, 0.3832, 0.9309], ["O", 0.1859, 0.1278, 0.645], ["N", 0.4805, 0.5763, 0.9087], ["O", 0.1835, 0.4696, 0.5692], ["Si", 0.6282, 0.4984, 0.5113], ["O", 0.1225, 0.6479, 0.9807], ["Ti", 0.7476, 0.5985, 0.817], ["Ti", 0.0764, 0.9424, 0.786], ["O", 0.9806, 0.2331, 0.5083], ["O", 0.0026, 0.8073, 0.9478], ["O", 0.7139, 0.3601, 0.7126], ["Ti", 0.5931, 0.9805, 0.521], ["Ti", 0.8243, 0.8559, 0.9366], ["Si", 0.5027, 0.0494, 0.593], ["O", 0.828, 0.5244, 0.9134], ["O", 0.9246, 0.9924, 0.7761], ["O", 0.964, 0.7194, 0.6282], ["O", 0.8526, 0.3613, 0.5523], ["O", 0.9468, 0.6382, 0.7494], ["O", 0.6106, 0.9016, 0.7583], ["Si", 0.9167, 0.3532, 0.5101], ["O", 0.9459, 0.1529, 0.602], ["Si", 0.6887, 0.2599, 0.9385], ["Ti", 0.5357, 0.4206, 0.594], ["O", 0.8137, 0.9495, 0.6077], ["Ti", 0.1644, 0.4679, 0.5184], ["N", 0.5417, 0.9735, 0.6837], ["O", 0.5967, 0.6936, 0.7222], ["Si", 0.0562, 0.2134, 0.7498], ["Ti", 0.607, 0.7771, 0.5961], ["Ti", 0.2562, 0.234, 0.6746], ["Ti", 0.6678, 0.5302, 0.9147], ["Si", 0.2937, 0.892, 0.9209], ["O", 0.4479, 0.0623, 0.7609], ["Si", 0.2606, 0.2926, 0.7736], ["O", 0.8166, 0.821, 0.7137], ["O", 0.5756, 0.1881, 0.7055], ["O", 0.2668, 0.5035, 0.9287], ["O", 0.7312, 0.2536, 0.7966], ["N", 0.5905, 0.9339, 0.5803], ["O", 0.5462, 0.7888, 0.8698], ["Ti", 0.3228, 0.663, 0.7847], ["Ti", 0.8946, 0.1478, 0.9195], ["Si", 0.8036, 0.4841, 0.568], ["N", 0.5901, 0.1223, 0.6246], ["Ti", 0.7436, 0.4194, 0.6637], ["O", 0.137, 0.1407, 0.5541], ["Ti", 0.4411, 0.4321, 0.9195], ["O", 0.9642, 0.0189, 0.5366], ["Ti", 0.2917, 0.2726, 0.856], ["O", 0.2837, 0.9366, 0.8752], ["O", 0.0575, 0.9771, 0.6078], ["O", 0.3939, 0.3822, 0.9728], ["Si", 0.0709, 0.6471, 0.6473], ["N", 0.4214, 0.3652, 0.8653], ["O", 0.5884, 0.3489, 0.647], ["N", 0.6259, 0.1668, 0.9709], ["O", 0.4556, 0.7335, 0.5999], ["N", 0.3909, 0.7867, 0.6854], ["O", 0.2489, 0.1798, 0.8967], ["O", 0.1873, 0.3116, 0.5037], ["O", 0.1421, 0.1182, 0.4714], ["O", 0.6323, 0.3602, 0.499], ["O", 0.6614, 0.7153, 0.7974], ["O", 0.1263, 0.3134, 0.7736], ["N", 0.6527, 0.8029, 0.6476], ["Si", 0.1008, 0.7118, 0.937], ["O", 0.4345, 0.5667, 0.8201], ["O", 0.835, 0.878, 0.9907], ["O", 0.5864, 0.5661, 0.4722], ["Si", 0.2404, 0.8619, 0.8361], ["O", 0.5485, 0.5188, 0.5501], ["O", 0.0738, 0.2443, 0.702], ["Si", 0.7143, 0.0568, 0.8804], ["O", 0.2898, 0.1895, 0.8063], ["O", 0.9559, 0.4357, 0.7219], ["Ti", 0.9027, 0.0354, 0.6372], ["O", 0.0497, 0.8369, 0.7484], ["O", 0.4012, 0.2284, 0.6567], ["N", 0.9248, 0.8711, 0.4723], ["O", 0.7117, 0.4666, 0.6038], ["O", 0.2998, 0.2425, 0.731], ["Si", 0.5798, 0.7735, 0.7644], ["O", 0.531, 0.2984, 0.5651], ["O", 0.0727, 0.3633, 0.941], ["O", 0.8388, 0.741, 0.9013], ["N", 0.2548, 0.932, 0.7909], ["O", 0.7545, 0.5356, 0.5254], ["Si", 0.1125, 0.1962, 0.5107], ["O", 0.6607, 0.5478, 0.8575]]}, "definitions": "The barrier for holes is the channel's valence edge less the insulator's, and that for electrons is the insulator's conduction edge less the channel's. By our own rule, the glass's valence edge passes over one filled level for every 20 anions, which in oxides usually puts it 0.2 to 0.7 eV under the highest, and with nitrogen can put it further. Its conduction edge passes over up to as many empty levels that are spread over fewer than ten atoms.", "run_times": ["r²SCAN and HSE06 on the channel's crystal in our DFT code (8 atoms): 28 s on 16 vCPUs (AMD EPYC).", "melt, quench and vibrations of the glass with PET-MAD, 6 runs (113 atoms): 1,363 to 2,914 s each on 4 vCPUs (AMD EPYC, Intel Xeon).", "r²SCAN relaxation of the glass in our DFT code, 6 runs (113 atoms): 298 to 844 s each on 16 vCPUs (Intel Xeon).", "levels of the glass in our DFT code, once with HSE06 and twice with dielectric-dependent PBE0, 6 runs (113 atoms): 553 to 2,884 s each on 16 vCPUs (AMD EPYC, Intel Xeon).", "melt and quench of the insulator on the channel with PET-MAD, 10 runs (254 atoms): 646 to 1,513 s each on 16 vCPUs (AMD EPYC, Intel Xeon).", "r²SCAN relaxation of the stack in our DFT code, 10 runs (254 atoms): 183 to 639 s each on 16 vCPUs (AMD EPYC, Intel Xeon)."]}